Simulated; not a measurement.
{"formula": "ZnInGa3", "space_group": "I4mm", "property": "Bader charges", "method": {"name": "r²SCAN, with Bader's analysis of the density", "program": "our DFT code", "known_error": "In our tests on over 100 crystals, our DFT code's and VASP's mean charges of an element differed by 0.01 e in the median, and by about 0.3 e at most, in perchlorates, where our DFT code's match a calculation with all the electrons."}, "notes": ["Sites are numbered by element in the order of the structure's list, and are given only where an element's atoms differ by 0.05 e or more.", "A Bader charge is not an oxidation state: in a salt it's usually smaller, and in an alloy it also counts how the atoms share the space.", "Our own script averages the atoms' charges, and gives any maximum of the density on a bond between two like atoms of a non-metal or metalloid to those atoms.", "Electrons between the atoms, as in an electride, count as an atom's unless the density has a maximum there."], "structure": {"cell": {"a": 4.111, "c": 11.499}, "sites": [["Zn", "2a", 0, 0, 0], ["In", "2a", 0, 0, 0.4003], ["Ga", "2a", 0, 0, 0.7855], ["Ga", "4b", 0, 0.5, 0.141]], "relaxed_in": "r²SCAN", "starting_structure": "a calculated one from the Alexandria database"}, "values": {"mean_charges_e": {"Zn": -0.12, "In": 0.37, "Ga": -0.08}, "charges_of_unlike_sites_e": {"Ga1": -0.21, "Ga2": -0.02}, "mean_basin_volumes_Å3": {"Zn": 16.8, "In": 24.1, "Ga": 18.8}}, "ground_state": {"method": "r²SCAN", "program": "our DFT code", "energy_above_hull_meV_per_atom": 50, "magnetic_order": "none"}, "notes_on_the_results": {"notes": ["The remaining notes are on the crystal's structure and ground state.", "The crystal's relaxation began in space group Cm with 5 atoms in the primitive cell, and ended within 0.03 Å of the higher symmetry of space group I4mm."]}, "run_times": {"this_property": ["Our DFT code, r²SCAN single point with Bader charges (5 atoms, 1,125 k-points): 58 s on 4 vCPUs (AMD EPYC)."]}}